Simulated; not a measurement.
{"formula": "TiCuAl", "space_group": "P-62m", "property": "plasma frequency and Fermi velocity", "method": {"name": "r²SCAN", "program": "The DFT code and BoltzTraP2 26.3.1", "known_error": "In our tests on 28 metals, its plasma frequencies missed the measured ones by 13% in the median and were mostly too high, most of all in the magnets Fe and FeSn, at 1.7 and 2.6 times the measured."}, "notes": ["BoltzTraP2 interpolated the bands from 336 irreducible k-points. The sums over the Fermi surface are at 300 K, without spin–orbit coupling. The plasma frequency is Drude's, unscreened. All electrons are taken to have one mean free path λ, which isn't calculated. Correlations that make electrons heavier are left out."], "structure": {"cell": {"a": 7.025, "c": 3.041}, "sites": [["Ti", "3f", 0.3878, 0, 0], ["Cu", "1a", 0, 0, 0], ["Cu", "2d", "1/3", "2/3", 0.5], ["Al", "3g", 0.7259, 0, 0.5]], "relaxed_in": "r²SCAN", "starting_structure": "a calculated one from the Alexandria database"}, "values": {"plasma_frequency_eV": 2.4, "rms_fermi_velocity_1e5_m_per_s": 2.14, "resistivity_times_mean_free_path_1e-16_ohm_m2": 19.5, "lowest_plasma_frequency_eV": 2.29, "highest_plasma_frequency_eV": 2.61, "resistivity_times_mean_free_path_along_best_axis_1e-16_ohm_m2": 17.7, "resistivity_times_mean_free_path_along_worst_axis_1e-16_ohm_m2": 20.5}, "ground_state": {"method": "r²SCAN", "program": "dft", "energy_above_hull_meV_per_atom": 64, "magnetic_order": "none"}, "notes_on_the_results": {"notes": ["The plasma frequency is 2.29 eV in the ab plane and 2.61 along c, with a root mean square of 2.40. On their own k-mesh, these sums have 0.69 states per eV and atom at the Fermi level.", "The resistivity times λ is 20.5 × 10⁻¹⁶ Ω m² in the ab plane and 17.7 along c, with a harmonic mean of 19.5.", "The remaining notes are on the crystal's structure and ground state.", "The crystal lies 64 meV per atom above another structure of this formula, one from our own calculations in space group Cmcm."]}, "run_times": {"this_property": ["r²SCAN single point with band energies (9 atoms, 468 k-points, bands at 64 k-points): 31 s on 4 vCPUs (Intel Xeon).", "r²SCAN single point with band energies, 4 runs (9 atoms, 468 k-points): from 11 s (bands at 168 k-points) to 28 s (bands at 336 k-points) on 16 vCPUs, summing to 64 s.", "BoltzTraP2, band interpolation and Boltzmann transport, 3 runs (9 atoms, 7 bands): from 5 s (64 irreducible k-points) to 7 s (336 irreducible k-points) on 4 vCPUs (AMD EPYC), summing to 18 s.", "Together these used 20 vCPU-minutes."]}}